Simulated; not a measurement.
{"formula": "KNaEuNbO5", "space_group": "P4/nmm", "property": "magnetic ordering temperature, exchange couplings and magnons", "method": {"name": "r²SCAN+U (U = 5.4 eV on Eu) linear response, with a classical Monte Carlo", "program": "The DFT code and UppASD 6.0.2", "known_error": "Our tests had too few crystals with such spins to give its error."}, "notes": ["The spins are turned slightly, with all the electrons free to relax, and the energy is mapped on E = −Σ J e·e over pairs of unit vectors, so a positive J favours parallel spins.", "The response is on a k-mesh of 64 points, with 192 empty bands and a smearing of 0.05 eV.", "The Curie–Weiss temperature is much rougher than an ordering temperature, and can have the wrong sign where couplings compete.", "With the same couplings, quantum spins S would have mean-field and Curie–Weiss temperatures (S + 1)/S times as large as these classical ones.", "The model leaves out the spins' dipolar energy, which matters where they order at a few kelvin.", "With a U the couplings and magnons may still be too strong. Classical spins order too low, which can hide that in the temperature.", "The remaining notes are on the crystal's structure and ground state.", "r²SCAN puts Eu's filled 4f levels too high, which narrows the gap of a compound of divalent Eu or closes it, and its volume can be 5% too small. It also binds trivalent Eu too weakly, by about 0.6 eV for each Eu atom beyond its usual error, in our test against measurement.", "Beside the open 4f shell of trivalent Ce, Eu or Yb, the gap in r²SCAN usually opens at the 4f levels, and was 4 to 8 times too narrow in our tests on five oxides.", "r²SCAN can choose the wrong magnetic order, or give one to a crystal that really has none."], "caution": "Some of these results are doubtful; see the notes after them.", "structure": {"origin_choice": 2, "cell": {"a": 5.676, "c": 8.217}, "sites": [["K", "2a", 0.75, 0.25, 0], ["Na", "2c", 0.25, 0.25, 0.2422], ["Eu", "2b", 0.75, 0.25, 0.5], ["Nb", "2c", 0.25, 0.25, 0.741], ["O", "2c", 0.25, 0.25, 0.9652], ["O", "8j", 0.0184, 0.0184, 0.6691]], "relaxed_in": "r²SCAN", "starting_structure": "a calculated one from the Materials Project"}, "values": {"neel_temperature_K": null}, "ground_state": {"method": "r²SCAN", "program": "dft", "energy_above_hull_meV_per_atom": 0, "magnetic_order": "antiferromagnetic"}, "notes_on_the_results": {"notes": ["None of the figures below is given as a value, since its Eu has the moment of the trivalent ion, whose real orbital moment cancels its spin, so that the real crystal may lack the model's spins on Eu.", "In this calculation it is an insulator. Its spins are Eu 6.00 μB, with what they induce around them.", "The chief couplings in meV, each with the first atom's number of such neighbours and how their spins lie: Eu–Eu −0.17 (4 at 4.01 Å, opposed), −0.03 (4 at 5.68 Å, parallel).", "All of one atom's couplings add up to: Eu +0.55 meV. In such a sum each counts as positive where it favours this order. The model fades them out between 7 and 14 Å, and each sum is of the faded ones, though the chief couplings are given whole. In the model, parallel spins lie 0.69 meV per spin above this order, with the structure held.", "In the model this order is stable against every small turn, so no spiral, canting or other order lies lower.", "In a classical Monte Carlo (UppASD) it orders at 0.74 K, against 2.1 K in mean field. In one direction its order has next to no stiffness, since its layers or chains are hardly coupled or since couplings cancel, and a lone layer or chain of such spins never quite orders. So the Monte Carlo's figure is only an estimate: the temperature at which the order spreads across the finite sample that was simulated, or across one of its layers. Whether and where the real crystal orders would depend on its anisotropy and on quantum fluctuations, which are left out. The Curie–Weiss temperature is −3.2 K.", "Magnons, by UppASD's linear spin-wave theory without anisotropy: their band is 0.18 meV wide, and long waves travel at 0.08 km/s in the fastest direction. The long waves' speed in the slowest direction couldn't be settled.", "In our tests this response put near neighbours' couplings up to about 4 meV too far in favour of the order that it started from. With couplings as weak as these, that can decide whether the order is stable, and raise its temperature and its magnons' energies and speeds.", "The remaining notes are on the crystal's structure and ground state.", "Its Eu has a moment of about 6 μB, which marks it as trivalent, or nearly so. The real trivalent ion has no moment in its ground state, since its orbital moment, which is left out here, cancels its spin. r²SCAN also puts its one empty majority-spin 4f level at or just above the Fermi level, which closes any real gap or makes it far too narrow."]}, "run_times": {"this_property": ["r²SCAN+U single point (18 atoms, 64 k-points, spin-polarised, light settings): 25 s on 4 vCPUs (AMD EPYC).", "r²SCAN+U single point with exchange couplings (18 atoms, 64 k-points, spin-polarised): 2.3 min on 16 vCPUs (AMD EPYC).", "UppASD, classical Heisenberg Monte Carlo temperature scan with the model's ground state and spin waves (2 spins and 78 couplings per cell, supercells of some thousands of spins): 38 s on 16 vCPUs (Intel Xeon).", "Together these used 48 vCPU-minutes."]}}